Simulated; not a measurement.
{"formula": "As2Te3", "space_group": "R-3m", "property": "a calculation that gave no result", "of": {"calculation": "a search for hops in a learned potential", "settings": {"ion": "Te", "by": "interstitial"}}, "method": {"name": "a search for hops in a learned potential, for the crystal as relaxed in r²SCAN+rVV10", "program": "UPET 0.3.1, and the DFT code"}, "notes": ["The remaining notes are on the crystal's structure and ground state.", "A real form can lie above another if it is made at high pressure or temperature. DFT can also misrank two forms, as r²SCAN puts rutile above anatase, and hcp Co above bcc."], "caution": "The crystal's structure or ground state is in some doubt; see the notes after the results.", "structure": {"cell": {"a": 4.048, "c": 29.965}, "sites": [["As", "6c", 0, 0, 0.3949], ["Te", "3a", 0, 0, 0], ["Te", "6c", 0, 0, 0.2188]], "relaxed_in": "r²SCAN+rVV10", "starting_structure": "a calculated one from the Materials Project"}, "ground_state": {"method": "r²SCAN+rVV10", "program": "dft", "energy_above_hull_meV_per_atom": 17, "magnetic_order": "none"}, "notes_on_the_results": {"notes": ["No barrier is given for interstitial Te, since the search in the learned potential failed to reach the saddle of a hop that may decide the barrier, and a second search, in PET-OMat, gave no sound path either. So DFT had no sound path to calculate. The search ran in the learned potential PET-MAD, in a supercell of 80 atoms that repeats every 13.7 Å, with the crystal's lattice held. The interstitial and its saddles were then relaxed again in a cell of 320 atoms (21.2 Å), whose energies are given. The potential has no notion of charge. The interstitial can rest in several forms. Form A is a pair of Te atoms 2.74 Å apart that share one Te2 site. Form B, which is 0.02 eV higher, is at (0.33, 0.67, 0.17), with 2 As at 3.43 Å and 6 Te at 2.95 to 3.01 Å. Form C, which is 0.28 eV higher, is at (0.00, 0.00, 0.16), with 6 As at 3.86 to 4.46 Å and 4 Te at 2.61 to 2.98 Å. Energies are counted from the interstitial's lowest form. The interstitial's lowest hops are one from form A to form A, in which 2 atoms move together, by 0.87 and 0.87 Å, with its saddle at 0.05 eV; one from form A to form A, of 1.27 Å along a, at 0.05 eV; one from form A to form B, in which 2 atoms move together, by 1.48 and 1.14 Å, at 0.07 eV; one from form A to form C, in which 2 atoms move together, by 1.72 and 1.63 Å, at 0.29 eV; one from form A to form C, in which 2 atoms move together, by 1.60 and 1.14 Å, at 0.30 eV. Of 14 candidate hops, 7 were followed to a saddle. As the potential relaxes them, without DFT, the hops that it followed to a saddle cross the crystal in the ab plane at 0.07 eV, which is at best an upper limit. That figure doesn't count as a value. Halfway along, and roughly relaxed by the potential in the smaller cell, one hop whose saddle wasn't reached lies at 0.10 eV. The search broke down there, so that is no result. The search was then repeated with PET-OMat as the potential. As the potential relaxes them, without DFT, the hops that it followed to a saddle cross the crystal in the ab plane at 0.16 eV. That figure doesn't count as a value. Every barrier, place, length and energy here, but the perfect crystal's, comes from structures that the learned potential relaxed and DFT didn't. Fixed settings of the search for hops, unless a run says otherwise: BFGS relaxes the defect's forms to 0.015 eV/Å or for 150 steps, whichever comes first. Each hop is first relaxed halfway along, in up to 5 of the roomiest ways past the atoms in between. Only hops that may bear on a barrier, and a few more, get a band, by one of those ways. Another way gets one only if its middle lies below that band's top, so a lower way can be missed. A band starts with 5 to 9 images between its ends, and has springs of 1 eV/Å² and the improved tangent. FIRE moves it to 0.3 eV/Å or for 25 steps, and then, with its top image climbing and looser limits for the others, to 0.04 eV/Å or for 80 steps. A band that passes a resting place is split there. A top image that hasn't settled is then moved on its own, by BFGS. A hop is given up if its ends relax to other places, if over 0.12 eV/Å is left on its top image, or if an atom jumps over 2.2 Å between images. In a larger cell BFGS relaxes each form and saddle to 0.01 eV/Å or for 110 steps, with a saddle kept from moving along its band. Any band still running 120 minutes into the search is stopped, and so is any relaxation at 180 minutes. Within one search, any second potential only recalculates the energies, with no atom moved, and its figures aren't given here.", "The remaining notes are on the crystal's structure and ground state.", "The crystal lies 17 meV per atom above another structure of this formula, a measured one (COD 9017478) in space group C2/m, whose strongest bonds, judged by their lengths, form chains.", "In r²SCAN+rVV10, a gap as narrow as this crystal's is often half the real one, or less."]}, "run_times": {"this_calculation": ["The learned potential PET-MAD, relaxations and nudged elastic bands for an interstitial's hops, then single points of the smaller cell in PET-OMat (81 atoms, at least 7 paths, minima and saddles relaxed again with 321 atoms): 5.0 min on 16 vCPUs (AMD EPYC).", "The learned potential PET-OMat, relaxations and nudged elastic bands for an interstitial's hops, then single points of the smaller cell in PET-MAD (81 atoms, at least 4 paths, minima and saddles relaxed again with 321 atoms): 2.6 min on 16 vCPUs (AMD EPYC).", "Together these used 2.0 vCPU-hours."]}}